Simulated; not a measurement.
{"formula": "FePO4·2H2O", "space_group": "P2_1/c", "property": "band gap", "method": {"name": "HSE06, without phonons or spin–orbit coupling", "program": "dft", "known_error": "In our tests on 44 magnetic insulators of 3d metals, HSE06 missed the measured gap, mostly an edge of absorption, by 0.7 eV on average, and was usually too wide."}, "notes": ["Excitations within a partly filled d shell can absorb light far below this gap.", "Coordinates of k are in the reciprocal axes of the conventional cell.", "The remaining notes are on the crystal's structure and ground state.", "r²SCAN+U can choose the wrong magnetic order, or give one to a crystal that really has none."], "caution": "The crystal's structure or ground state is in some doubt; see the notes after the results.", "values": {"band_gap_eV": 4.07, "gap_type": "direct", "valence_top_at": "zone-boundary point k = (0, 0.5, 0)", "conduction_bottom_at": "zone-boundary point k = (0, 0.5, 0)", "least_direct_gap_eV": 4.07, "sizes_of_the_largest_moments_within_atomic_spheres_μB": {"Fe": 4.1}}, "structure": {"cell": {"a": 5.26, "b": 10.019, "c": 9.917, "beta": 119.45}, "sites": [["Fe", "4e", 0.1245, 0.1749, 0.2097], ["H", "4e", 0.0898, 0.0372, 0.7471], ["H", "4e", 0.3483, 0.1567, 0.519], ["H", "4e", 0.3618, 0.5582, 0.2958], ["H", "4e", 0.4072, 0.6846, 0.0239], ["P", "4e", 0.2625, 0.6432, 0.673], ["O", "4e", 0.0591, 0.6721, 0.7402], ["O", "4e", 0.1438, 0.7081, 0.5124], ["O", "4e", 0.1488, 0.5575, 0.2506], ["O", "4e", 0.2869, 0.0093, 0.1632], ["O", "4e", 0.4036, 0.1398, 0.4399], ["O", "4e", 0.4342, 0.2038, 0.7181]], "relaxed_in": "r²SCAN+U (U = 2.5 eV on Fe)", "starting_structure": "a measured one from the Crystallography Open Database"}, "ground_state": {"method": "r²SCAN+U", "program": "dft", "energy_above_hull_meV_per_atom": 0, "band_gap_eV": 2.94, "magnetic_order": "antiferromagnetic"}, "notes_on_the_results": {"notes": ["The conduction bands are as low at the zone-boundary point k = (0, 0, 0.5), to within 0.01 eV.", "The remaining notes are on the crystal's structure and ground state.", "The crystal's relaxation moved far from the starting structure."]}, "run_times": {"this_property": ["HSE06 single point with band energies (48 atoms, 20 k-points, bands at 8 k-points, spin-polarised): 1.9 min on 16 vCPUs (AMD EPYC)."]}}